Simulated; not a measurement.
{"formula": "Ca2CuZn2Sb3", "space_group": "P6_3/mmc", "property": "plasma frequency and Fermi velocity", "method": {"name": "r²SCAN+rVV10", "program": "The DFT code and BoltzTraP2 26.3.1", "known_error": "In our tests on 28 metals, its plasma frequencies missed the measured ones by 13% in the median and were mostly too high, most of all in the magnets Fe and FeSn, at 1.7 and 2.6 times the measured."}, "caution": "Some of these results are doubtful; see the notes after them.", "structure": {"cell": {"a": 4.424, "c": 22.916}, "sites": [["Ca", "4e", 0, 0, 0.1612], ["Cu", "2c", "1/3", "2/3", 0.25], ["Zn", "4f", "1/3", "2/3", 0.5428], ["Sb", "2d", "1/3", "2/3", 0.75], ["Sb", "4f", "1/3", "2/3", 0.078]], "relaxed_in": "r²SCAN+rVV10", "starting_structure": "a calculated one, made by putting other elements into a structure from the Materials Project or the Crystallography Open Database and relaxing it with the learned potential PET-OMat"}, "values": {"plasma_frequency_eV": null, "rms_fermi_velocity_1e5_m_per_s": null, "resistivity_times_mean_free_path_1e-16_ohm_m2": null}, "ground_state": {"method": "r²SCAN+rVV10", "program": "dft", "energy_above_hull_meV_per_atom": 0, "magnetic_order": "none"}, "notes_on_the_results": {"notes": ["BoltzTraP2 interpolated the bands from 5679 irreducible k-points. The sums over the Fermi surface are at 300 K, without spin–orbit coupling. The plasma frequency is Drude's, unscreened. All electrons are taken to have one mean free path λ, which isn't calculated. Correlations that make electrons heavier are left out. The figures below failed a check, so they are only a guide, and aren't given as values.", "The plasma frequency is 0.46 eV in the ab plane and 0.14 along c, with a root mean square of 0.38. The root-mean-square velocity is 3.57 × 10⁵ m/s. On their own k-mesh, these sums have 0.011 states per eV and atom at the Fermi level.", "The resistivity times λ is 957 × 10⁻¹⁶ Ω m² in the ab plane and 6200 along c, with a harmonic mean of 1300. A product of over 999 isn't given as a value, since it is only rough, and the k-mesh's noise can make it far too low.", "With under 0.02 states per eV and atom at the Fermi level the sums are unsure, since the k-meshes may miss or misjudge such small pockets of carriers.", "A plasma frequency under 0.2 eV may be mostly the k-mesh's noise.", "The remaining notes are on the crystal's structure and ground state.", "The ground state's bands, in r²SCAN+rVV10, touch or overlap only slightly, and that functional can close a real gap."]}, "run_times": {"this_property": ["r²SCAN+rVV10 single point with band energies, 18 runs (16 atoms, 162 k-points): from 15 s (bands at 32 k-points) to 3.2 min (bands at 1,136 k-points) on 16 vCPUs (Intel Xeon), summing to 22 min.", "BoltzTraP2, band interpolation and Boltzmann transport, 6 runs (16 atoms): from 3 s (7 bands, 32 irreducible k-points) to 43 s (8 bands, 2,240 irreducible k-points) on 4 vCPUs (AMD EPYC), summing to 66 s.", "BoltzTraP2, band interpolation and Boltzmann transport (16 atoms, 8 bands, 5,679 irreducible k-points): 4.2 min on 32 vCPUs (Intel Xeon).", "Together these used 8.2 vCPU-hours."]}}